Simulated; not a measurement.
{"fragment": "SiH2CH3", "formula": "SiCH5", "covered_by": "F*, 8 in the cell, or 5.1 a nm²", "face": "PtSi(011)", "about": "Part of a network of reactions for the thermal atomic layer deposition of PtSi on itself. The slab was cut from the crystal at rev-vdW-DF2's lattice (a = 5.657, b = 3.626, c = 5.967 Å), and is 8.2 Å thick, with its lowest 50% of atoms held and Si outermost. In rev-vdW-DF2 it had the lowest surface energy of 37 endings of 9 low-index faces that aren't polar, each in its smallest cell, at chemical potentials midway between those of the film's equilibria with its two neighbouring solids. In rev-vdW-DF2's tests of this slab with Cl, CO and an adatom, a finer k-mesh than the energies' moved an energy of adsorption by up to 0.02 eV (1.4%), and more held layers by 0.11 eV (9.7%), where the percentages are of those energies' mean size.", "method": "Plane-wave PAW DFT in our DFT code. rev-vdW-DF2 made the structures and vibrations, from starts that learned potentials proposed, and r²SCAN+rVV10, optB88-vdW and RPBE are single points on those structures. optB88-vdW is close kin to rev-vdW-DF2, so their agreement shows little. RPBE has no dispersion, so it binds large fragments too weakly, to the slab and to each other. A star marks what is adsorbed. Energies are electronic, with no zero-point energy unless they say so. PET-MAD ran with D3 dispersion. The slab is Pt48Si48, with its lowest 48 atoms held, in a cell of 1.58 nm² by 25 Å, with a dipole correction. Its k-mesh is 2×2 shifted for structures and 2×2 shifted for energies, which are extrapolated from a Gaussian smearing of 0.2 eV. Each energy had a search for lower electronic states. rev-vdW-DF2's also tested for a magnet, and the other methods have spin only where it found one. In a bond or a structure the slab's atoms are marked (s) and the layer's (l), and z is from the slab's highest atom under the layer alone. Atoms count as bonded within 1.22 times the sum of their covalent radii plus 0.1 Å, and hollows of different stacking aren't told apart. Wavenumbers are with the slab held still, so by the reduced mass the stretch of a bond to one of its atoms is too low, by up to about half where that atom is much the lighter. The layer is held still too, so the stretch of a heavy atom's bond to one of its light atoms can be several times too low. The layer's copies are spectators, and whatever the equation names is added to them. Every structure has that same count, which stay whole on the slab but are arranged anew, and its energy is taken against the layer alone, as its own search arranged it, which needn't be the lowest way. What is added can squeeze the spectators into the rest of a small cell, which can cost more than on a wide face at this coverage. Only a metal atom that is added, bare or in a complex, may bond to spectators, and not if one of its ligands is their like. Any other bond to one counts as another species, and so as another step. Whether such a layer would form, or last at a process's temperature, isn't tested here.", "the_layer_alone_in_rev-vdW-DF2": {"copies_by_their_bonds": {"F to 1 Si": 8}}, "known_errors": ["Against 9 binding energies of H, O and small molecules on Ru, Rh and Ir, derived from measurements, the mean absolute error was 0.33 eV (29% of the mean size) in rev-vdW-DF2, 0.49 (43%) in r²SCAN+rVV10, 0.33 (29%) in optB88-vdW and 0.29 (25%) in RPBE. In rev-vdW-DF2, all of them were too strong. RPBE's error is mostly that of NH₃ and two alkanes, which it binds too weakly or not at all. In rev-vdW-DF2, 7 differences between them of over 0.2 eV (0.61 on average) were 25% off, and 100% had the right sign. So rev-vdW-DF2 missed our pass mark (0.2 eV and 25%, with differences under 50% off and 85% right in sign). Trends between faces are barely tested. No measured case had a halogen, a precursor or a large ligand, or was on Mo or a compound.", "That check is of clean faces. Among spectators only two values were checked, water's binding among O on Ru and CO's barrier to burning among O on Rh (with 0.44 of a layer, against the measured 0.5), and the mean absolute error was 0.18 eV (20% of the mean size) in rev-vdW-DF2, 0.33 (37%) in r²SCAN+rVV10, 0.18 (21%) in optB88-vdW and 0.27 (30%) in RPBE. These are too few for a pass.", "A lower arrangement may exist. A fragment that is no step's reactant has seldom had such a start.", "Of 161 random states and tops on covered faces, a search twice as long from another seed found one lower by over 0.1 eV for 29 (18%), by 1.12 eV at most, and only a higher one for 25. It found one for 1 of the 2 that had none.", "In 14 random cases with no spin in the narrower cells, VASP's r²SCAN+rVV10 gave the saddles' heights over their two ends within 0.008 eV of this program's on average (1.0% of their mean size), and 0.04 eV at worst."], "search": "The learned potential PET-MAD relaxed 64 starts, and then 32 changes to the lowest. Some were set aside, as one of the slab's atoms left its site (23 starts); it bonded to a spectator (12 starts). Another learned potential relaxed the lowest again. DFT relaxed 2 of the proposed structures.", "reaction": "CH4(g) + SiH4(g) → SiH2CH3* + 1.5 H2(g)", "its_energy_eV": {"covered": {"rev-vdW-DF2": -0.22, "r²SCAN+rVV10": -0.29, "optB88-vdW": -0.26, "RPBE": 0.69, "range": "0.98 eV, 268% of their mean size (0.07 eV without RPBE)", "signs": "differ, but only by RPBE's"}, "clean": {"rev-vdW-DF2": -0.77, "r²SCAN+rVV10": -0.92, "optB88-vdW": -0.8, "RPBE": -0.23}}, "rise_from_the_clean_face_eV": {"rev-vdW-DF2": 0.56, "r²SCAN+rVV10": 0.63, "optB88-vdW": 0.54, "RPBE": 0.92, "range": "0.38 eV, 57% of their mean size (0.09 eV without RPBE)", "signs": "agree"}, "in_rev-vdW-DF2": {"bonded": "Si to 1 Pt", "bonded_on_the_clean_face": "Si to 1 Si", "bonds_to_the_slab_Å": {"Si5–Pt(s)": [2.5]}, "own_bonds_Å": {"C1–H2": 1.1, "C1–H3": 1.09, "C1–H4": 1.1, "C1–Si5": 1.88, "Si5–H6": 1.49, "Si5–H7": 1.49}, "bader_charge_e": 0.44, "bader_charges_e": {"C1": -0.72, "H2": 0.02, "H3": 0.03, "H4": 0.03, "Si5": 2.34, "H6": -0.63, "H7": -0.65}, "work_function_eV": {"the_layer_alone": 6.17, "with_it": 5.92}, "wavenumbers_cm-1": "84 122 152 161 170 255 470 636 676 702 845 869 937 1234 1398 1401 2153 2179 2946 3019 3068", "to_the_nearest_spectators_Å": ["H3–F(l) 2.51", "Si5–F(l) 3.09", "Si5–F(l) 3.29"], "structure_Å": "C1 0.00 0.00 2.48; H2 0.31 1.00 2.15; H3 0.78 -0.72 2.23; H4 -0.09 0.03 3.58; Si5 -1.68 -0.50 1.81; H6 -2.73 0.21 2.59; H7 -1.91 -1.96 1.96; Pt(s) -2.08 0.07 -0.59; F(l) 3.19 -0.80 1.54; F(l) -1.75 2.59 1.68; F(l) -4.92 -0.06 1.51"}, "run_times": ["a search for a fragment's layers with the learned potential PET-MAD (120 atoms): 4,439 s on 16 vCPUs (AMD EPYC).", "anneals by molecular dynamics, and relaxations with a learned potential, and not DFT (104 atoms): 102 s on one shared H100.", "relaxations with a learned potential, and not DFT, 2 runs (104 to 111 atoms): 1 s each on one shared H100.", "rev-vdW-DF2 relaxation of a slab in our DFT code, 5 runs (104 to 111 atoms): 104 to 274 s each on 16 vCPUs (AMD EPYC, Intel Xeon).", "rev-vdW-DF2 single point on a slab in our DFT code, with a search for lower electronic states, 3 runs (104 to 111 atoms): 52 to 448 s each on 16 vCPUs (AMD EPYC).", "a search for a fragment's poses with the learned potential PET-MAD (103 atoms): 236 s on 16 vCPUs (Intel Xeon).", "a search for a fragment's poses among spectators with the learned potential PET-MAD (111 atoms): 429 s on 16 vCPUs (Intel Xeon).", "r²SCAN+rVV10 single point on a slab in our DFT code, with a search for lower electronic states, 2 runs (104 to 111 atoms): 228 to 292 s each on 16 vCPUs (AMD EPYC, Intel Xeon).", "optB88-vdW single point on a slab in our DFT code, with a search for lower electronic states, 2 runs (104 to 111 atoms): 65 to 79 s each on 16 vCPUs (AMD EPYC).", "RPBE single point on a slab in our DFT code, with a search for lower electronic states, 2 runs (104 to 111 atoms): 36 to 76 s each on 16 vCPUs (AMD EPYC, Intel Xeon).", "rev-vdW-DF2 force constants of an adsorbate by finite differences in our DFT code, 2 runs (111 atoms): 526 to 599 s each on 16 vCPUs (AMD EPYC, Intel Xeon)."]}